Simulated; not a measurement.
{"formula": "BiRuSe", "space_group": "P2_1/c", "property": "point defect", "of": {"defect": "Ru vacancy"}, "method": {"name": "HSE06 supercell at one k-point, with the atoms held where r²SCAN left them after a search in PBEsol, and corrected for its size", "program": "VASP 6.6.1, with our DFT code for the band gap and the permittivities, and pydefect 0.10.1 for the correction"}, "notes": ["Charges from +2 to −2 were calculated, in a supercell of 48 atoms whose images lie 9.7 Å apart. There, at one mean-value k-point, away from Γ, VASP relaxed eleven defect structures with PBEsol, and then, with r²SCAN, the best at each charge that the defect held. A relaxation stops, often at its first step in the second functional, once it is predicted to gain under 4 meV more in the first or 8 meV in the second, and that gain is counted. One that runs out of steps may have up to 50 meV left. The size correction (after Kumagai and Oba) uses a static permittivity of 35 to 39 by axis.", "The remaining notes are on the crystal's structure and ground state.", "Without spin–orbit coupling, the gap in r²SCAN of a compound of Pb, Bi or Po can be far wider than the real one, as it is in PbTe and Bi₂Te₃."], "caution": "Some of these results are doubtful; see the notes after them.", "values": {"host_band_gap_eV": 0.94, "stable_charges": [1, 0, -1, -2], "further_charges_may_be_stable": true, "transition_levels": [{"charges": "+1/0", "above_valence_band_eV": 0.39, "below_conduction_band_eV": 0.56}, {"charges": "0/-1", "above_valence_band_eV": 0.47, "below_conduction_band_eV": 0.47}, {"charges": "-1/-2", "above_valence_band_eV": 0.58, "below_conduction_band_eV": 0.36}]}, "structure": {"cell": {"a": 6.55, "b": 6.444, "c": 6.568, "beta": 113.34}, "sites": [["Bi", "4e", 0.145, 0.1375, 0.3749], ["Ru", "4e", 0.2966, 0.5123, 0.3024], ["Se", "4e", 0.3524, 0.6356, 0.6761]], "relaxed_in": "r²SCAN", "starting_structure": "a calculated one, made by putting other elements into a structure from the Materials Project or the Crystallography Open Database and relaxing it with the learned potential PET-OMat"}, "ground_state": {"method": "r²SCAN", "program": "our DFT code", "energy_above_hull_meV_per_atom": 0, "magnetic_order": "none"}, "notes_on_the_results": {"notes": ["VASP then ran HSE06 on five of the defect's structures and on the perfect cell, with the atoms held. Those are the states that were stable in r²SCAN or might become so, and the hybrid hasn't tested any other charge. The valence-band top is the perfect cell's highest level, moved by r²SCAN's step from its k-point to the true top, and the gap of 0.9 eV is HSE06's by our DFT code. These values leave out spin–orbit coupling, which narrows the ground state's gap by 0.05 eV.", "A charge of +2 isn't counted, since its last carriers may belong to the host, and stay near the defect only in so small a cell. But it may be a real state of the defect.", "As the Fermi level rises through the gap, the defect's charge seems to go from +2 to +1, then 0, then −1, then −2. (+2/+1) isn't settled, and came out 0.24 eV above the valence-band top and 0.71 eV below the conduction-band bottom. (+1/0) lies 0.39 eV above the valence-band top and 0.56 eV below the conduction-band bottom. (0/−1) lies 0.47 eV above the valence-band top and 0.47 eV below the conduction-band bottom. (−1/−2) lies 0.58 eV above the valence-band top and 0.36 eV below the conduction-band bottom.", "Counting from the valence-band top, the study from r²SCAN's energies, in the same gap, has (+1/0) at 0.49 eV; (0/−1) at 0.60 eV; (−1/−2) at 0.70 eV.", "At a charge of 0, its 3 nearest Se (at first 2.44 to 2.49 Å away) move by under 0.05 Å on average, its 3 nearest Bi (at first 2.72 to 2.78 Å away) move about 0.05 Å inwards, and its nearest Ru (at first 2.90 Å away) moves by under 0.05 Å on average. At a charge of −1, with one unpaired electron and 66% of the atoms' spin on three Ru, one Se and one Bi, its 3 nearest Se (at first 2.44 to 2.49 Å away) move by under 0.05 Å on average, its 3 nearest Bi (at first 2.72 to 2.78 Å away) move about 0.05 Å inwards, and its nearest Ru (at first 2.90 Å away) moves about 0.05 Å outwards. At a charge of +1, with one unpaired electron and 49% of the atoms' spin on one Bi and three Ru, its 3 nearest Se (at first 2.44 to 2.49 Å away) move about 0.05 Å outwards, its 3 nearest Bi (at first 2.72 to 2.78 Å away) move by under 0.05 Å on average, and its nearest Ru (at first 2.90 Å away) moves by under 0.05 Å on average. At a charge of −2, its 3 nearest Se (at first 2.44 to 2.49 Å away) move about 0.05 Å inwards, its 3 nearest Bi (at first 2.72 to 2.78 Å away) move about 0.05 Å inwards, and its nearest Ru (at first 2.90 Å away) moves about 0.05 Å outwards. At a charge of +2, its 3 nearest Se (at first 2.44 to 2.49 Å away) move about 0.05 Å outwards, its 3 nearest Bi (at first 2.72 to 2.78 Å away) move about 0.05 Å outwards, and its nearest Ru (at first 2.90 Å away) moves by under 0.05 Å on average.", "That near the valence-band top, and at so high a charge, (+2/+1) may not lie in the gap at all, given the error of the correction for the cell's size.", "The study in r²SCAN has these doubts, which the hybrid hasn't tested. Two or more of the vacancy's holes can bond the anions around it in many ways, and the search began from few of those. In our tests on cations' vacancies a wider one lowered some states by over 1 eV, and changed the stable charges of 25 of 38, mostly by adding a positive one low in the gap. So at the charges that hold that many holes the energy may be too high, and a stable charge or a level may be missing or wrong.", "The charges 0 and −1 are stable by 0.05 eV at most, which is within this method's error, so they may not all be stable."], "on_the_method": {"known_error": "This sort of defect wasn't checked systematically, but donors' levels deeper than 0.1 eV were 0.3 eV from measured ones on average, and anion vacancies' 0.5 eV."}}, "run_times": {"this_property": ["Our DFT code, r²SCAN single point (12 atoms, 40 k-points): 11 s on 4 vCPUs (AMD EPYC).", "Our DFT code, HSE06 single point with band energies (12 atoms, 64 k-points, bands at 6 k-points): 3.3 min on 16 vCPUs (AMD EPYC).", "Our DFT code, HSE06 single point (12 atoms, 64 k-points): 2.4 min on 16 vCPUs (AMD EPYC).", "Our DFT code, r²SCAN single point with band energies (12 atoms, 80 k-points, bands at 4 k-points): 16 s on 4 vCPUs (AMD EPYC).", "Our DFT code, r²SCAN DFPT Γ-point phonons, permittivity and Born charges with their ground state (12 atoms, 150 k-points, further k-points of its own for the field's response): 4.4 min on 16 vCPUs (AMD EPYC).", "pydefect, finite-size charge corrections, 18 runs: 2 to 3 s each on 4 vCPUs (AMD EPYC), summing to 42 s.", "Its runs, timed or not, include those on the perfect crystal, and the semilocal search for the defect's structures."]}}